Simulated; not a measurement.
{"formula": "KLiScBr5", "space_group": "C2/c", "property": "electric field gradients and quadrupole couplings", "method": {"name": "r²SCAN+rVV10", "program": "dft", "known_error": "In our tests on 74 crystals, 83 quadrupole couplings of various elements lay typically 10% from the measured ones, and within 25% four times in five, though small ones can be far off."}, "notes": ["The gradients are for atoms at rest. Vzz is the tensor's principal value of largest size. A coupling is the size of eQVzz/h, for the isotope's tabulated quadrupole moment Q (Stone, IAEA, INDC(NDS)-0833, 2021). A site's number counts its element's sites in the structure's order.", "The remaining notes are on the crystal's structure and ground state.", "The gap of a halide in r²SCAN+rVV10 is typically 25 to 35% too narrow, by our tests."], "structure": {"cell": {"a": 8.703, "b": 12.08, "c": 9.862, "beta": 110.4}, "sites": [["K", "4e", 0, 0.3571, 0.25], ["Li", "4e", 0, 0.6871, 0.25], ["Sc", "4a", 0, 0, 0], ["Br", "4e", 0, 0.0828, 0.25], ["Br", "8f", 0.1172, 0.1944, 0.6075], ["Br", "8f", 0.196, 0.4302, 0.9501]], "relaxed_in": "r²SCAN+rVV10", "starting_structure": "a calculated one from the Alexandria database"}, "values": {"sites": {"K": {"Vzz_1e21_V_per_m2": 1.87, "asymmetry": 0.75, "isotope": "39K", "quadrupole_coupling_size_MHz": 2.73, "highest_NQR_line_MHz": 1.49}, "Li": {"Vzz_1e21_V_per_m2": 0.033, "asymmetry": 0.54, "isotope": "7Li", "quadrupole_coupling_size_MHz": 0.031, "highest_NQR_line_MHz": 0.016}, "Sc": {"Vzz_1e21_V_per_m2": 1.5, "asymmetry": 0.37, "isotope": "45Sc", "quadrupole_coupling_size_MHz": 8.0, "highest_NQR_line_MHz": 1.69}, "Br1": {"Vzz_1e21_V_per_m2": 17.3, "asymmetry": 0.56, "Vzz_axis": "along c", "isotope": "79Br", "quadrupole_coupling_size_MHz": 129, "highest_NQR_line_MHz": 67.8}, "Br2": {"Vzz_1e21_V_per_m2": 12.8, "asymmetry": 0.04, "Vzz_axis": "towards a neighbouring Sc", "isotope": "79Br", "quadrupole_coupling_size_MHz": 95.7, "highest_NQR_line_MHz": 47.9}, "Br3": {"Vzz_1e21_V_per_m2": 13.1, "asymmetry": 0.33, "Vzz_axis": "towards a neighbouring Sc", "isotope": "79Br", "quadrupole_coupling_size_MHz": 97.8, "highest_NQR_line_MHz": 49.8}}}, "ground_state": {"method": "r²SCAN+rVV10", "program": "dft", "energy_above_hull_meV_per_atom": 38, "magnetic_order": "none"}, "notes_on_the_results": {"notes": ["By Löwdin's projections, Br1's p orbital along the axis of Vzz holds 1.72 electrons, and the two across it 1.87 each on average; Br2's p orbital along the axis of Vzz holds 1.78 electrons, and the two across it 1.90 each on average; Br3's p orbital along the axis of Vzz holds 1.78 electrons, and the two across it 1.91 each on average. These counts move charge from anions to cations, so they compare only between sites with like neighbours, and to about 0.03 electron. In our tests an imbalance of under 0.2 electron followed the gradient poorly."]}, "run_times": {"this_property": ["r²SCAN+rVV10 single point with electric field gradients (16 atoms, 96 k-points): 13 s on 16 vCPUs (Intel Xeon).", "r²SCAN+rVV10 single point (16 atoms, 96 k-points): 13 s on 16 vCPUs (Intel Xeon).", "Together these used 6.9 vCPU-minutes."]}}